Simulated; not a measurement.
{"formula": "Rb2KLiBr4", "space_group": "Imma", "property": "effective masses", "method": {"name": "r²SCAN+rVV10 without spin–orbit coupling or phonons, as the bare bands' conductivity masses, averaged over each edge's carriers at 300 K", "program": "The DFT code and BoltzTraP2 26.3.1", "known_error": "We have no test on bands as narrow as its holes', whose masses depend strongly on the functional, and whose real carriers often hop as small polarons, while in our tests the electrons' masses of 12 semiconductors were 8% off HSE06's."}, "notes": ["A carrier's mass is the harmonic mean over directions.", "The distance to the next band is the least at one k-point, among the states within 0.1 eV of the edge.", "Spin–orbit coupling splits a degenerate valence top, and can make the holes' density-of-states mass lighter.", "The remaining notes are on the crystal's structure and ground state.", "The gap of a halide in r²SCAN+rVV10 is typically 25 to 35% too narrow, by our tests."], "structure": {"cell": {"a": 9.183, "b": 9.121, "c": 12.868}, "sites": [["Rb", "4a", 0, 0, 0], ["Rb", "4c", 0.25, 0.25, 0.25], ["K", "4d", 0.25, 0.25, 0.75], ["Li", "4b", 0, 0, 0.5], ["Br", "8h", 0, 0.0087, 0.7248], ["Br", "8i", 0.2185, 0.25, 0.5038]], "relaxed_in": "r²SCAN+rVV10", "starting_structure": "a calculated one from the Alexandria database"}, "values": {"electron_mass_mₑ": 0.39, "electron_masses_by_direction_mₑ": {"along a": 0.39, "along c": 0.4, "along b": 0.4}, "electron_density_of_states_mass_mₑ": 0.39, "effective_density_of_conduction_states_at_300_K_per_cm3": 6e+18, "conduction_bottom_at": "Γ", "distance_to_the_next_conduction_band_eV": 0.98, "hole_mass_mₑ": 3.4, "hole_masses_by_direction_mₑ": {"along c": 3.2, "along a": 3.3, "along b": 3.6}, "hole_density_of_states_mass_mₑ": 5.8, "effective_density_of_valence_states_at_300_K_per_cm3": 3.5e+20, "valence_top_at": "Γ", "distance_to_the_next_valence_band_eV": 0.0}, "ground_state": {"method": "r²SCAN+rVV10", "program": "dft", "energy_above_hull_meV_per_atom": 67, "magnetic_order": "none"}, "notes_on_the_results": {"notes": ["Three bands meet at the valence top, to within 5 meV."]}, "run_times": {"this_property": ["r²SCAN+rVV10 single point with band energies, 6 runs (16 atoms, 16 k-points): from 8 s (bands at 27 k-points) to 87 s (bands at 320 k-points) on 16 vCPUs, summing to 2.9 min.", "BoltzTraP2, band interpolation and Boltzmann transport (16 atoms, 15 bands, 389 irreducible k-points): 12 s on 4 vCPUs (Intel Xeon).", "Together these used 48 vCPU-minutes."]}}